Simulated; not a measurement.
{"formula": "AlN", "space_group": "P4_2/mnm", "property": "point defect", "of": {"defect": "Be on Al's site"}, "method": {"name": "HSE06 supercell at one k-point, with the atoms held where r²SCAN left them after a search in PBEsol, and corrected for its size", "program": "VASP 6.6.1, with our DFT code for the band gap and the permittivities, and pydefect 0.10.1 for the correction", "known_error": "Only two deep acceptors' levels were checked, which were 0.06 and 0.13 eV deeper than measured; it binds localised holes less deeply than our study in r²SCAN, by up to 2 eV in the widest gaps."}, "notes": ["Charges from +1 to −1 were calculated, in a supercell of 64 atoms whose images lie 9.7 Å apart. There, at one mean-value k-point, away from Γ, VASP relaxed ten defect structures with PBEsol, and then, with r²SCAN, the best at each charge that the defect held. A relaxation stops, often at its first step in the second functional, once it is predicted to gain under 4 meV more in the first or 8 meV in the second, and that gain is counted. One that runs out of steps may have up to 50 meV left. The size correction (after Kumagai and Oba) uses a static permittivity of 6.9 to 8.3 by axis.", "Only the nearest neighbours are listed, so longer bonds may be left out.", "The remaining notes are on the crystal's structure and ground state.", "The gap in r²SCAN is typically 20 to 30% too narrow, by our tests."], "caution": "Some of these results are doubtful; see the notes after them.", "values": {"host_band_gap_eV": 5.2, "stable_charges": [0, -1], "further_charges_may_be_stable": true, "transition_levels": [{"charges": "0/-1", "above_valence_band_eV": 1.19, "below_conduction_band_eV": 4.01}]}, "structure": {"cell": {"a": 5.286, "c": 3.1}, "sites": [["Al", "4f", 0.1768, 0.1768, 0], ["N", "4g", 0.1848, 0.8152, 0]], "relaxed_in": "r²SCAN", "starting_structure": "a calculated one from the Open Quantum Materials Database"}, "ground_state": {"method": "r²SCAN", "program": "our DFT code", "energy_above_hull_meV_per_atom": 33, "magnetic_order": "none"}, "notes_on_the_results": {"notes": ["VASP then ran HSE06 on three of the defect's structures and on the perfect cell, with the atoms held. Those are the states that were stable in r²SCAN or might become so, and the hybrid hasn't tested any other charge. The valence-band top is the perfect cell's highest level, moved by r²SCAN's step from its k-point to the true top, and the gap of 5.2 eV is HSE06's by our DFT code.", "As the Fermi level rises through the gap, the defect's charge goes from 0 to −1. (0/−1) lies 1.19 eV above the valence-band top and 4.01 eV below the conduction-band bottom. No positive state was found to be stable in the gap (but no starting structure put a second hole into the first one's distortion).", "Counting from the valence-band top, the study from r²SCAN's energies, in the same gap, has (0/−1) at 1.54 eV. That study's energy at a charge of 0 isn't plain r²SCAN's, whose self-interaction tends to spread a carrier. The trapped hole's energy is taken from its orbital, as calculated in the same structure without that carrier.", "At a charge of −1, it has 4 N at 1.80 to 1.87 Å, where Al had 4 N at 1.86 to 1.91 Å. At a charge of 0, with one unpaired electron and 71% of the atoms' spin on one N, it has 3 N at 1.71 to 1.75 Å, where Al had 4 N at 1.86 to 1.91 Å (of which 1 N is now 2.51 Å away), and lies 0.4 Å off the site.", "With self-interaction taken out, the study in r²SCAN traps a hole 1.54 eV from the valence-band top, at a charge of 0. Methods can differ by half an eV or more on such a carrier, even on one structure.", "HSE06 often makes so wide a gap too narrow, by a few tenths of an eV or, in the widest, by over 2 eV, so levels may lie further from one edge or both than is given, and one just inside the true gap may be missed.", "The remaining notes are on the crystal's structure and ground state.", "The crystal lies 33 meV per atom above another structure of this formula, a measured one (COD 9008860) in space group P6_3mc."]}, "run_times": {"this_property": ["Our DFT code, r²SCAN single point (8 atoms, 90 k-points): 4 s on 4 vCPUs (AMD EPYC).", "Our DFT code, HSE06 single point with band energies (8 atoms, 54 k-points, bands at 1 k-point): 7 s on 16 vCPUs (AMD EPYC).", "Our DFT code, r²SCAN single point with band energies (8 atoms, 250 k-points, bands at 4 k-points): 5 s on 4 vCPUs (AMD EPYC).", "Our DFT code, r²SCAN DFPT Γ-point phonons, permittivity and Born charges with their ground state (8 atoms, 90 k-points, further k-points of its own for the field's response): 16 s on 4 vCPUs (AMD EPYC).", "pydefect, finite-size charge corrections, 15 runs: 2 to 3 s each on 4 vCPUs (AMD EPYC), summing to 35 s.", "Its runs, timed or not, include those on the perfect crystal, and the semilocal search for the defect's structures."]}}